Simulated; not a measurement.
{"material": "amorphous Zn₄₉Ga₂₃Sn₂₁In₇ oxide", "family": "amorphous oxide semiconductors", "design": {"base": "Zn", "second": "Sn", "second_percent": 21, "third": "Ga", "third_percent": 23, "fourth": "In", "fourth_percent": 7}, "nominal_atomic_percent": {"Ga": 9.75, "In": 2.97, "O": 57.63, "Sn": 8.9, "Zn": 20.76}, "method": "The learned potential PET-MAD-S 1.6 cooled 6 melts of about 98 atoms (starting temperature 3200 to 3800 K) at 71 to 84 K/ps, with its pressure corrected to DFT's, to 45% of their starting temperature, and then to 300 K in a few ps. r²SCAN+rVV10 then relaxed each glass's atoms and volume at 0 K. Springs kept the hot anions from pairing. So fast a quench leaves more disorder than a real glass has, and the composition may really crystallise or unmix. VASP then calculated the cells in r²SCAN+rVV10 at one k-point, without spin. A cell counts as relaxed if no force is over 0.15 eV/Å. A learned potential proposes how the ions follow a strain or a field, and directions in which it slides are pinned. That can leave one cell's modulus a fifth too high. The moduli are Voigt's averages, an upper bound. Neighbours are counted within 1.32 times the cation's usual distance to its three nearest anions, and their means are over the cations. The mean bond length averages each kind of bond's median. The formation energy is from the elements' crystals and molecules, whose runs had their own cutoff and k-meshes, with no correction. The electrons' responses are plain r²SCAN's. ε∞ is from our DFT code, by perturbation theory on a 3×3×3 mesh, with the cells as VASP had relaxed them. The ions' part of κ is VASP's, with Born charges from a finite field at one k-point. The spectrum is VASP's, of independent electrons on a 3×3×3 mesh, with the empty bands raised by HSE06's shift. Tauc's line is fitted where α is 30,000 to 200,000 per cm, and no gap is given where it ends well below the cells' lowest transitions. The index is at 633 nm, from our DFT code's ε∞, with that spectrum's dispersion.", "check_against_measurements": {"summary": "Against measurements on dense films and bulk glasses of oxides and oxynitrides, this method's mean error, and its root-mean-square error in a change, were: density 1% low and 5% (45 cases); Young's modulus 18% low and 21% (29 cases); index 1% high and 3% (34 cases); dielectric constant κ 3% low and 37% (76 cases); Tauc gap 13% low and 23% (31 cases, and 1 with no value). Over amorphous materials of all sorts, they were 1% high and 2% for 50 bond lengths, and 1% high and 13% for 53 coordination numbers. No formation energy or thermal conductivity was compared. Those cases had ε∞ from VASP's finite field at one k-point, so the index and κ with our DFT code's ε∞ haven't been compared with measurements.", "properties": {"density": {"bar": "met", "least_change_taken_as_resolved": "12%"}, "Young's modulus": {"bar": "missed, with an error in a change of 21% (23% among films), against a bar of 11% and 64% for predicting no change", "least_change_taken_as_resolved": "26%"}, "refractive index": {"bar": "missed, with an error in a change of 4.1% among films, against a bar of 3.5% and 19% for predicting no change", "least_change_taken_as_resolved": "7%"}, "dielectric constant κ": {"bar": "missed, with an error in a change of 37% (45% among films), against a bar of 15% and 90% for predicting no change", "least_change_taken_as_resolved": "57%"}, "mean bond length": {"bar": "missed, with an error in a change of 2.7% among films, against a bar of 2% and 22% for predicting no change", "least_change_taken_as_resolved": "4%"}, "mean coordination number": {"bar": "missed, with an error in a change of 13% (15% among films), against a bar of 10% and 69% for predicting no change", "least_change_taken_as_resolved": "17%"}}}, "density_g_per_cm3": {"mean": 5.929, "standard_error": 0.075, "cells": 6}, "youngs_modulus_gpa": {"mean": 100.062, "standard_error": 6.601, "cells": 6}, "refractive_index": {"mean": 2.089, "standard_error": 0.014, "cells": 4}, "static_dielectric_constant": {"mean": 14.163, "standard_error": 0.482, "cells": 4}, "mean_coordination": {"mean": 4.768, "standard_error": 0.067, "cells": 6}, "mean_bond_length_angstrom": {"mean": 2.003, "standard_error": 0.006, "cells": 6}, "formation_energy_ev_per_atom": {"mean": -1.735, "standard_error": 0.008, "cells": 6}, "reuss_lower_bound_on_youngs_modulus_gpa": 84.355, "neighbours": {"Ga": {"O": {"number": 4.456, "median_distance_angstrom": 1.889}}, "In": {"O": {"number": 5.765, "median_distance_angstrom": 2.149}}, "O": {"Ga": {"number": 0.747, "median_distance_angstrom": 1.889}, "In": {"number": 0.288, "median_distance_angstrom": 2.149}, "Sn": {"number": 0.885, "median_distance_angstrom": 2.06}, "Zn": {"number": 1.585, "median_distance_angstrom": 1.999}}, "Sn": {"O": {"number": 5.679, "median_distance_angstrom": 2.06}}, "Zn": {"O": {"number": 4.382, "median_distance_angstrom": 1.999}}}, "notes_on_the_results": {"remarks": ["HSE06's highest filled and lowest empty levels at Γ, which may be a defect's, lie 2.27, 2.67, 2.37, 2.54 eV apart in the cells. It puts the six levels on each side of the gap 1.23 eV further apart, on average, than r²SCAN does.", "No Tauc gap is given, since the fitted line ends below the cells' lowest transitions.", "The cells' own indices are 2.106, 2.048, 2.091, 2.110, and those cells' mean density is 5.978 g/cm³."]}, "run_times": ["r²SCAN response to a field in our DFT code, 4 runs (97 to 99 atoms): 25 to 33 s each on one H100."]}